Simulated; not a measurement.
{"formula": "RbLi2H3", "space_group": "I4/mmm", "property": "spin–orbit splittings at the band edges", "method": {"name": "r²SCAN with spin–orbit coupling", "program": "dft", "known_error": "In our tests on 11 semiconductors with no atom heavier than tellurium, r²SCAN's split-off energies were typically 5% under the measured ones (in Carrier and Wei, arXiv:cond-mat/0403409), while its gaps are usually too narrow, and its spin splittings have had only one test against measurement (Sakano et al., arXiv:1205.3005)."}, "notes": ["The bands, and so the gap, were made self-consistent with spin–orbit coupling, with no atom moved.", "The crystal has an inversion, which with time reversal keeps every level twofold, so no band's spins are split.", "Coordinates of k are in the reciprocal axes of the conventional cell.", "The remaining notes are on the crystal's structure and ground state.", "The gap in r²SCAN is typically 20 to 30% too narrow, by our tests."], "structure": {"cell": {"a": 3.97, "c": 10.093}, "sites": [["Rb", "2a", 0, 0, 0], ["Li", "4e", 0, 0, 0.3097], ["H", "2b", 0, 0, 0.5], ["H", "4d", 0, 0.5, 0.25]], "relaxed_in": "r²SCAN", "starting_structure": "a calculated one from the Alexandria database"}, "values": {"r²SCAN_gap_without_the_coupling_eV": 3.41, "r²SCAN_gap_with_the_coupling_eV": 3.41, "valence_top_at": "Γ", "conduction_bottom_at": "near k = (0.28, 0.28, 1)", "valence_spin_splitting_meV": 0, "valence_spin_splitting_coefficient_α_eV_Å": 0, "conduction_spin_splitting_meV": 0, "conduction_spin_splitting_coefficient_α_eV_Å": 0}, "ground_state": {"method": "r²SCAN", "program": "dft", "energy_above_hull_meV_per_atom": 29, "magnetic_order": "none"}, "notes_on_the_results": {"notes": ["Without the coupling, neither edge is a threefold level that lies clear of the other bands, so no split-off energy is given."]}, "run_times": {"this_property": ["r²SCAN+SOC single point with band energies (6 atoms, 128 k-points, with a search for the band edges over many further k-points): 7 s on 16 vCPUs (Intel Xeon)."]}}